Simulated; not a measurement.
{"formula": "ZrFe6Ge6", "space_group": "P6/mmm", "property": "Bader charges", "method": {"name": "r²SCAN, with Bader's analysis of the density", "program": "our DFT code", "known_error": "In our tests on over 100 crystals, our DFT code's and VASP's mean charges of an element differed by 0.01 e in the median, and by about 0.3 e at most, in perchlorates, where our DFT code's match a calculation with all the electrons."}, "notes": ["Sites are numbered by element in the order of the structure's list, and are given only where an element's atoms differ by 0.05 e or more.", "A Bader charge is not an oxidation state: in a salt it's usually smaller, and in an alloy it also counts how the atoms share the space.", "Our own script averages the atoms' charges, and gives any maximum of the density on a bond between two like atoms of a non-metal or metalloid to those atoms.", "Electrons between the atoms, as in an electride, count as an atom's unless the density has a maximum there.", "The remaining notes are on the crystal's structure and ground state.", "r²SCAN can give a metal moments that are too large, or that the real one lacks, and can choose the wrong order."], "values": {"mean_charges_e": {"Zr": 1.49, "Fe": 0.15, "Ge": -0.4}, "charges_of_unlike_sites_e": {"Ge1": -0.69, "Ge2": -0.15, "Ge3": -0.36}, "mean_basin_volumes_Å3": {"Zr": 14.0, "Fe": 11.4, "Ge": 16.4}}, "structure": {"cell": {"a": 5.071, "c": 8.114}, "sites": [["Zr", "1a", 0, 0, 0], ["Fe", "6i", 0.5, 0, 0.2504], ["Ge", "2c", "1/3", "2/3", 0], ["Ge", "2d", "1/3", "2/3", 0.5], ["Ge", "2e", 0, 0, 0.339]], "relaxed_in": "r²SCAN", "starting_structure": "a calculated one from the Materials Project"}, "ground_state": {"method": "r²SCAN", "program": "our DFT code", "energy_above_hull_meV_per_atom": 0, "magnetic_order": "antiferromagnetic"}, "run_times": {"this_property": ["Our DFT code, r²SCAN single point with Bader charges (13 atoms, 600 k-points, spin-polarised): 38 s on 16 vCPUs (AMD EPYC)."]}}